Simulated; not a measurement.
{"formula": "Eu3Ag2", "space_group": "P4/mbm", "property": "surface energy and work function", "of": {"face": "(1 1 0)", "terminations": ["2 Eu, with Eu at 0.99 Å beneath it as cut", "Eu, with Ag at 0.51 Å beneath it as cut"]}, "method": {"name": "r²SCAN on a slab", "program": "dft", "known_error": "In our r²SCAN tests on four faces of Fe and Ni, work functions were 0.25 to 1.0 eV too low, and Fe's mean surface energy matched measurement; other magnets' are untested."}, "notes": ["The slab was started in the crystal's magnetic order, and no other was tried at the face.", "The surface stress is rough: in our test on one face of a metal, it went from 0.8 to 1.9 N/m with the mesh and the thickness.", "The moments are sizes, for each element's outermost atoms, however deep those lie. Each is within a sphere whose radius is about 0.4 of its atom's shortest bond, so a change in that bond at the face changes the value by that alone.", "The cut breaks 15.5 Eu–Ag (3.32 to 3.33 Å) and 15.5 Eu–Eu (3.81 Å) bonds per nm², for the two new faces together.", "The slab's two sides differ, so its energy and stress are their means, and any pair of numbers is in the order of the terminations.", "The slab is bare and stoichiometric. A learned potential (PET-OMat) chose its cut and starting positions, from which r²SCAN relaxed it, with its middle held. A reconstruction may have been missed, and no other thickness was tried.", "The remaining notes are on the crystal's structure and ground state.", "r²SCAN puts Eu's filled 4f levels too high, which narrows the gap of a compound of divalent Eu or closes it, and its volume can be 5% too small.", "r²SCAN can choose the wrong magnetic order in a metal."], "caution": "The crystal's structure or ground state is in some doubt; see the notes after the results.", "values": {"mean_surface_energy_J_per_m2": 0.67, "work_function_eV": [2.66, 2.84], "mean_tensile_surface_stress_averaged_over_directions_N_per_m": 0.6, "outer_atoms_move_out_from_slab_middle_A": [{"Eu": 0.07}, {"Eu": -0.17}], "moment_within_spheres_of_topmost_atoms_μB": [{"Eu": 7.06}, {"Eu": 6.99}], "their_moment_within_spheres_in_the_crystal_μB": [{"Eu": 7.05}, {"Eu": 6.95}]}, "structure": {"cell": {"a": 8.396, "c": 4.357}, "sites": [["Eu", "2a", 0, 0, 0], ["Eu", "4h", 0.1662, 0.6662, 0.5], ["Ag", "4g", 0.377, 0.877, 0]], "relaxed_in": "r²SCAN", "starting_structure": "a measured one from the Crystallography Open Database", "slab": {"atoms": 20, "thickness_A": 11.9, "surface_cell": {"a": 4.36, "b": 11.87, "gamma": 90.0}}}, "ground_state": {"method": "r²SCAN", "program": "dft", "energy_above_hull_meV_per_atom": 2, "magnetic_order": "ferromagnetic"}, "notes_on_the_results": {"notes": ["Another cut of this face gives 0.68 J/m².", "The remaining notes are on the crystal's structure and ground state.", "Learned potentials relaxed some other structures of this formula and put them higher, and DFT didn't calculate them, so one may still be lower."]}, "run_times": {"this_property": ["The learned potential PET-OMat, first guess at the structure, which DFT may not use (10 atoms): 8 s on 4 vCPUs (Intel Xeon).", "The learned potential PET-OMat, screening and relaxations of candidate slabs, 3 runs (at most 96 atoms): from 31 s (1 face) to 3.3 min (11 faces) on 16 vCPUs (AMD EPYC), summing to 4.4 min.", "r²SCAN relaxation in a fixed cell, 5 runs (spin-polarised, cell with vacuum): from 2.2 min (20 atoms, 36 k-points, 4 steps) to 7.2 min (40 atoms, 18 k-points, 4 steps) on 16 vCPUs (Intel Xeon), summing to 23 min.", "r²SCAN single point, 9 runs (spin-polarised): from 43 s (10 atoms, 728 k-points) to 8.9 min (40 atoms, 39 k-points, cell with vacuum) on 16 vCPUs, summing to 39 min.", "Together these used 18 vCPU-hours.", "These runs were for 5 cuts of its faces together."]}}